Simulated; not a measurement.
{"formula": "BaSi", "space_group": "Cmcm", "property": "relaxed structure and formation energy", "method": {"name": "r²SCAN", "program": "dft", "known_error": "On alloys and other crystals with few anions or none in our tests, it missed measured formation enthalpies by 0.05 eV per atom and volumes by 1.5% on average."}, "notes": ["A learned potential took the relaxation's first steps, and DFT finished it. No distortion of lower symmetry was looked for, except any that an order of spins or orbitals brings, so the crystal may be unstable against one.", "The hull is built from a list of measured and predicted phases of these elements, in the same method. Most of those were relaxed by a learned potential and then loosely by DFT, which in a few left the potential's cell as it was.", "The states at the Fermi level are averaged over about 0.1 eV.", "The formation energy is relative to bcc Ba and diamond Si."], "caution": "Some of these results are doubtful; see the notes after them.", "structure": {"cell": {"a": 5.063, "b": 12.053, "c": 4.146}, "sites": [["Ba", "4c", 0, 0.1392, 0.25], ["Si", "4c", 0, 0.4425, 0.25]], "relaxed_in": "r²SCAN", "before_relaxation": {"source": "a measured one from the Crystallography Open Database", "space_group": "Cmcm", "cell": {"a": 5.028, "b": 11.929, "c": 4.131}, "sites": [["Ba", "4c", 0, 0.14, 0.25], ["Si", "4c", 0, 0.438, 0.25]]}}, "values": {"formation_energy_eV_per_atom": -0.531, "energy_above_hull_meV_per_atom": 0, "cohesive_energy_eV_per_atom": 3.88, "band_gap_eV": 0.0, "states_at_fermi_level_per_eV_per_atom": 0.24, "unenhanced_sommerfeld_coefficient_mJ_per_K2_per_mol_of_atoms": 0.56, "density_g_per_cm3": 4.34, "volume_Å3_per_atom": 31.63, "magnetic_order": "none", "dimensions_of_bonding": 3, "is_polar": false, "nearest_neighbours_Å": {"Si–Si": 2.49, "Ba–Si": 3.42}, "neighbours": {"Ba": "7 Si (4 at 3.42, 2 at 3.47 and 1 at 3.66 Å) and 8 Ba (2 at 3.94, 2 at 4.15 and 4 at 4.22 Å)", "Si": "2 Si at 2.49 Å (112° apart) and 7 Ba (4 at 3.42, 2 at 3.47 and 1 at 3.66 Å)"}, "lowest_mixture_of_other_formulas": [{"formula": "Ba3Si4", "space_group": "P4_2/mnm", "share_of_atoms": 0.583, "formation_energy_eV_per_atom": -0.513, "structure_is_from": "the Materials Project"}, {"formula": "Ba3Si2", "space_group": "P4_32_12", "share_of_atoms": 0.417, "formation_energy_eV_per_atom": -0.484, "structure_is_by_analogy": true}], "energy_above_that_mixture_meV_per_atom": -30}, "measured": ["Measured at an unlisted temperature: a = 5.028 Å, b = 11.929 Å and c = 4.131 Å (Rieger and Parthé, Acta Crystallographica 22, 919, 1967; COD 2311051). The relaxed volume is 2.1% larger. In the measured cell, the relaxed fractional coordinates put every atom within 0.06 Å of its measured place.", "The measured enthalpy of formation is −0.519 ± 0.03 eV per atom, by Knudsen effusion, taken here to be of the form with space group Cmcm (Balducci et al., Intermetallics, 2008). A value from equilibria is for the temperatures at which they were measured, unless it has been carried over to 298 K.", "A measured enthalpy of formation is usually for about 298 K, and from the elements in their standard states. It includes zero-point motion and the heat that the compound and its elements take up from 0 K, which a calculated formation energy leaves out.", "Measured: density 4.433 g/cm³ (X-ray).", "Measured: formation enthalpy -100 kJ/mol (give or take 0.03, by Knudsen effusion).", "Measured: formation enthalpy -100.2 kJ/mol, or -0.5193 eV/atom (powder, Knudsen effusion vapour pressures).", "Measured: formation enthalpy -100.2 kJ/mol (powder, Knudsen effusion vapour pressures).", "Measured: volume 30.97 Å³/atom (diffraction)."], "notes_on_the_results": {"notes": ["Learned potentials relaxed some other structures of this formula and put them higher, and DFT didn't calculate them, so one may still be lower. The nearest is in space group Pnma, and is estimated to lie about 15 meV per atom higher.", "The relaxed crystal is itself among the listed phases, one from the Materials Project, and the Materials Project or the COD lists a sample in its space group.", "No moments survive from a start with parallel spins.", "It has no gap, as the valence and conduction bands overlap, by at least 0.37 eV."]}, "run_times": {"relaxation_and_ground_state": ["r²SCAN single point, 3 runs (4 atoms): from 4 s (240 k-points, light settings) to 12 s (240 k-points, spin-polarised, light settings) on 4 vCPUs, summing to 21 s.", "r²SCAN relaxation (4 atoms, 336 k-points, 4 steps): 18 s on 4 vCPUs (Intel Xeon).", "r²SCAN relaxation (4 atoms, 1,760 k-points, 5 steps): 23 s on 16 vCPUs (AMD EPYC).", "r²SCAN single point with band energies, 3 runs (4 atoms, 384 k-points): from 4 s (bands at 14 k-points) to 11 s (bands at 304 k-points) on 4 vCPUs, summing to 21 s.", "r²SCAN single point with band energies (4 atoms, 384 k-points, bands at 932 k-points): 9 s on 16 vCPUs (AMD EPYC).", "Together these used 13 vCPU-minutes."]}}